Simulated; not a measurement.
{"formula": "Y3Al5O12", "space_group": "Ia-3d", "property": "the elastic constants, and the bulk, shear and Young's moduli, in a hybrid", "method": {"name": "small strains in a hybrid, starting from the crystal as relaxed in r²SCAN0", "program": "dft", "run_in": "r²SCAN0", "as_run": ["The DFT code strained the relaxed crystal in r²SCAN0. Its stresses are corrected for a coarse k-mesh by runs of r²SCAN."], "in_general": "The crystal is strained slightly along each independent direction, in the hybrid that relaxed it and its own magnetic order. Each cell's atoms are relaxed on a coarse k-mesh, and r²SCAN's change of stress on a fine one corrects for that, except in a magnetic or correlated insulator, or where a strain nearly closes r²SCAN's gap. The moduli are Hill's means at 0 K. The DFT code relaxes the crystal and each strained cell's atoms, and gives the stresses. Our own scripts combine them and fit the constants."}, "notes": ["The DFT code strained the relaxed crystal in r²SCAN0. Its stresses are corrected for a coarse k-mesh by runs of r²SCAN."], "structure": {"cell": {"a": 11.945}, "sites": [["Y", "24c", 0.125, 0, 0.25], ["Al", "16a", 0, 0, 0], ["Al", "24d", 0.375, 0, 0.25], ["O", "96h", 0.0307, 0.0503, 0.649]], "relaxed_in": "r²SCAN0", "starting_structure": "a measured one from the Crystallography Open Database"}, "values": {"bulk_modulus_in_GPa": 197, "shear_modulus_in_GPa": 120, "Young's_modulus_in_GPa": 299}, "notes_on_the_results": {"notes": ["Elastic constants in GPa (atoms relaxed under strains of about 1%): C₁₁ = 355, C₁₂ = 119, C₄₄ = 121.", "A polycrystal, by Hill's mean: bulk modulus 197 GPa, shear modulus 120 GPa, Young's modulus 299 GPa, Poisson's ratio 0.25.", "Held at the hybrid's lattice and not its own, and with its atoms relaxed, r²SCAN gives a bulk modulus of 201 GPa and a shear modulus of 116 GPa."]}, "run_times": {"this_calculation": ["r²SCAN relaxation in a fixed cell for the elastic constants, 3 runs (80 atoms, 3×3×3 k-mesh): from 39 s to 75 s (both of those: 5 steps) on 16 vCPUs, summing to 2.6 min.", "r²SCAN0 relaxation in a fixed cell for the elastic constants, 2 runs (80 atoms, 2 k-points, 3 steps): 32 s each on 16 vCPUs (Intel Xeon).", "r²SCAN single point for the elastic constants, 2 runs (80 atoms, 2 k-points): 18 s each on 4 vCPUs (Intel Xeon).", "r²SCAN single point for the elastic constants, 2 runs (80 atoms, 3×3×3 k-mesh): 11 to 17 s each on 16 vCPUs.", "Together these used 69 vCPU-minutes."]}}